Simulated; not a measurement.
{"formula": "C14H18N2O5Zn", "space_group": "C2/c", "property": "effective masses", "method": {"name": "r²SCAN+rVV10 without spin–orbit coupling or phonons, as the bare bands' conductivity masses, averaged over each edge's carriers at 300 K", "program": "The DFT code and BoltzTraP2 26.3.1"}, "notes": ["A carrier's mass is the harmonic mean over directions.", "The distance to the next band is the least at one k-point, among the states within 0.1 eV of the edge.", "Values are capped at 50 mₑ. A heavier mass is only rough, and the interpolation's noise can make it far too light.", "Coordinates of k are in the reciprocal axes of the conventional cell.", "The remaining notes are on the crystal's structure and ground state.", "The gap in r²SCAN+rVV10 is typically 20 to 30% too narrow, by our tests."], "caution": "Some of these results are doubtful; see the notes after them.", "values": {"electron_mass_mₑ": 5.5, "electron_masses_by_direction_mₑ": {"along c": 2.1, "normal to the bc plane": 18, "along b": "over 50"}, "electron_mass_within_layers_mₑ": 3.7, "electron_density_of_states_mass_mₑ": 5.9, "effective_density_of_conduction_states_at_300_K_per_cm3": 3.6e+20, "conduction_bottom_at": "zone-boundary point k = (0, 1, 0)", "distance_to_the_next_conduction_band_eV": 0.44, "hole_mass_mₑ": 3.0, "hole_masses_by_direction_mₑ": {"along c": 1.0, "normal to the bc plane": "over 50", "along b": "over 50"}, "hole_mass_within_layers_mₑ": 2.0, "hole_density_of_states_mass_mₑ": 6.2, "effective_density_of_valence_states_at_300_K_per_cm3": 3.9e+20, "valence_top_at": "zone-boundary point k = (0, 1, 0)", "distance_to_the_next_valence_band_eV": 0.02}, "structure": {"cell": {"a": 10.866, "b": 18.55, "c": 7.061, "beta": 117.09}, "sites": [["N", "8f", -0.0003, 0.1503, 0.0661], ["H", "8f", 0.0389, 0.3683, 0.5084], ["H", "8f", 0.0738, 0.2849, 0.8539], ["H", "8f", 0.0839, 0.0468, 0.1391], ["H", "8f", 0.0969, 0.0501, 0.4786], ["H", "8f", 0.1161, 0.2445, 0.4932], ["H", "8f", 0.1313, 0.2401, 0.1708], ["H", "8f", 0.2146, 0.1649, 0.5708], ["H", "8f", 0.2141, 0.1561, 0.2381], ["H", "8f", 0.2279, 0.4541, 0.5598], ["Zn", "4e", 0, 0.855, 0.25], ["C", "8f", 0.0031, 0.9241, 0.861], ["C", "8f", 0.0226, 0.4261, 0.5057], ["C", "8f", 0.1066, 0.4519, 0.0294], ["C", "8f", 0.1221, 0.1892, 0.4447], ["C", "8f", 0.1252, 0.1863, 0.2278], ["C", "8f", 0.1279, 0.4738, 0.5346], ["C", "8f", 0.2219, 0.4003, 0.0679], ["O", "4e", 0, 0.7462, 0.25], ["O", "8f", 0.1568, 0.0732, 0.8565], ["O", "8f", 0.1977, 0.3345, 0.0326]], "relaxed_in": "r²SCAN+rVV10", "starting_structure": "a measured one from the Crystallography Open Database"}, "ground_state": {"method": "r²SCAN+rVV10", "program": "dft", "energy_above_hull_meV_per_atom": 146, "magnetic_order": "none"}, "notes_on_the_results": {"notes": ["Electrons, whose edge lies at the zone-boundary point k = (0, 1, 0): 2.08 mₑ along c, 18.3 normal to the bc plane and 180 along b, with a harmonic mean of 5.55. Within the layers the mass runs from 2.08 mₑ along c to 18.3 normal to the bc plane, with a harmonic mean of 3.74. Their density-of-states mass, with all bands and valleys, is 5.90 mₑ. At the edge's own wavevector, the next band lies 0.64 eV higher. Among the states within 0.1 eV of the edge, that vertical distance falls to about 0.44 eV.", "Holes, whose edge lies at the zone-boundary point k = (0, 1, 0): 1.01 mₑ along c, 63 normal to the bc plane and 250 along b, with a harmonic mean of 2.98. Within the layers the mass runs from 1.01 mₑ along c to 63 normal to the bc plane, with a harmonic mean of 1.99, or 1.98 with the heavier counted as 50. Their density-of-states mass, with all bands and valleys, is 6.19 mₑ. At the edge's own wavevector, the next band lies 0.07 eV lower. Among the states within 0.1 eV of the edge, that vertical distance falls to about 0.02 eV."], "on_the_method": {"known_error": "We have no test on bands as narrow as its electrons', whose masses depend strongly on the functional, and whose real carriers often hop as small polarons, while in our tests the holes' masses of nine semiconductors were 13% off HSE06's."}}, "run_times": {"this_property": ["r²SCAN+rVV10 single point with band energies, 5 runs (80 atoms, 20 k-points): from 21 s (bands at 32 k-points) to 60 s (bands at 320 k-points) on 16 vCPUs, summing to 4.1 min.", "BoltzTraP2, band interpolation and Boltzmann transport (80 atoms, 4 bands, 453 irreducible k-points): 3 s on 4 vCPUs (AMD EPYC).", "Together these used 66 vCPU-minutes."]}}